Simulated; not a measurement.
{"formula": "Na2CeYF8", "space_group": "I-4m2", "property": "band gap", "method": {"name": "HSE06, without phonons or spin–orbit coupling", "program": "dft", "known_error": "We have no test on such magnets, and in our tests on 44 magnetic insulators of 3d metals HSE06 missed the measured gap by 0.7 eV on average."}, "notes": ["The least direct gap is taken within one spin.", "Coordinates of k are in the reciprocal axes of the conventional cell.", "The remaining notes are on the crystal's structure and ground state.", "r²SCAN+U can choose the wrong magnetic order, or give one to a crystal that really has none."], "caution": "The crystal's structure or ground state is in some doubt; see the notes after the results.", "values": {"band_gap_eV": 4.73, "gap_type": "indirect, but nearly direct", "valence_top_at": "zone-boundary point k = (0.5, 0.5, 0.5)", "conduction_bottom_at": "Γ", "least_direct_gap_eV": 4.75, "least_direct_gap_at": "Γ", "sizes_of_the_largest_moments_within_atomic_spheres_μB": {"Ce": 0.95}}, "structure": {"cell": {"a": 5.507, "c": 10.979}, "sites": [["Na", "2a", 0, 0, 0], ["Na", "2c", 0, 0.5, 0.25], ["Ce", "2b", 0, 0, 0.5], ["Y", "2d", 0, 0.5, 0.75], ["F", "16j", 0.2363, 0.2588, 0.6287]], "relaxed_in": "r²SCAN+U (U = 1 eV on Ce)", "starting_structure": "a calculated one from the Alexandria database"}, "ground_state": {"method": "r²SCAN+U", "program": "dft", "energy_above_hull_meV_per_atom": 27, "band_gap_eV": 1.98, "magnetic_order": "ferromagnetic", "kind_of_order_is_decided_in_this_method": false}, "notes_on_the_results": {"notes": ["Both edges belong to the majority spin.", "HSE06 was started in more than one way, since it can stay in whichever state of an open shell it begins with.", "The run that is given began from a filling of the orbitals that a search in PBEsol+U had found, with a U on the d or f orbitals in its semilocal first stage alone.", "It ends 12 meV per atom below the state that HSE06 reaches from r²SCAN+U's moments alone, on the same structure.", "The remaining notes are on the crystal's structure and ground state.", "The magnetic order is undecided, since the lowest states are too close to rank with confidence."]}, "run_times": {"this_property": ["HSE06 single point with band energies, 2 runs (12 atoms, 75 k-points, bands at 4 k-points, spin-polarised): 2.9 to 3.3 min each on 16 vCPUs (Intel Xeon).", "PBEsol+U single point (12 atoms, 16 k-points, spin-polarised): 9 s on 4 vCPUs (Intel Xeon).", "PBEsol+U single point (12 atoms, 16 k-points, spin-polarised): 5 s on 16 vCPUs (Intel Xeon).", "PBEsol+U search for the lowest filling of the orbitals (12 atoms, 16 k-points, spin-polarised, light settings): 32 s on 4 vCPUs (Intel Xeon).", "Together these used 1.7 vCPU-hours."]}}